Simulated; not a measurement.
{"formula": "TaCrGe", "space_group": "Pnma", "property": "magnetic ground state among collinear orders", "method": {"name": "r²SCAN", "program": "dft", "known_error": "On metals of V to Ni other than oxides and halides in our tests, it told rightly whether a magnet has a net moment or is an antiferromagnet in 82 of 96, made strong magnets' net moments 14% too large on average, and gave moments to 13 of 22 that have no magnetic order. Its competing phases and elements may have used any of our builds. Put on one zero, their energies agreed within 0.13 meV per atom in nine of ten, but about one magnetic run in fifty ended in another state."}, "notes": ["The moments are spins alone, and a site's is that within a sphere whose radius is about 0.4 of its atom's shortest bond.", "The values with spin–orbit coupling rest on a further run, with no atom moved and the spins started along c. All the others leave it out.", "Plain r²SCAN's moments in the antiferromagnetic metals that we tested were about right where the measured ones are large, but 1 to 2 μB too high where those are about 2 μB or less. Plain r²SCAN also gives moments, small or large, to many metals that have no magnetic order.", "r²SCAN's large moments on Cr made several metals' volumes over 5% too large in our tests."], "caution": "Some of these results are doubtful; see the notes after them.", "structure": {"cell": {"a": 6.344, "b": 3.753, "c": 7.67}, "sites": [["Ta", "4c", 0.0353, 0.25, 0.1735], ["Cr", "4c", 0.1382, 0.25, 0.5553], ["Ge", "4c", 0.2568, 0.25, 0.864]], "relaxed_in": "r²SCAN", "starting_structure": "a calculated one from the Alexandria database"}, "values": {"magnetic_order": "antiferromagnetic", "kind_of_order_is_decided_in_this_method": true, "net_moment_μB_per_formula_unit": 0.0, "site_moments_μB": {"Ta": [0.17, -0.17], "Cr": [2.56, -2.56]}, "with_spin_orbit": {"sizes_of_spin_moments_μB": {"Ta": 0.16, "Cr": 2.56}}, "without_it_on_the_same_k_points": {"sizes_of_spin_moments_μB": {"Ta": 0.17, "Cr": 2.56}}, "list_of_orders": [{"order": "the ground state's order (spins opposed in all of the Cr–Cr pairs at 2.70 Å and none at 4.36 Å)", "energy_meV_per_magnetic_atom": -296}, {"order": "spins opposed in all of the Cr–Cr pairs at 2.70 Å and half at 4.36 Å", "energy_meV_per_magnetic_atom": -179}, {"order": "spins opposed in all of the Cr–Cr pairs at 2.70 Å and all at 4.36 Å", "energy_meV_per_magnetic_atom": -147}, {"order": "spins opposed in none of the Cr–Cr pairs at 2.70 Å and half at 4.36 Å", "energy_meV_per_magnetic_atom": -43}, {"order": "parallel spins", "energy_meV_per_magnetic_atom": 0}]}, "ground_state": {"method": "r²SCAN", "program": "dft", "energy_above_hull_meV_per_atom": 0}, "notes_on_the_results": {"notes": ["By their coarse meshes of k-points, the list's energies can be several meV off.", "Spins are opposed in all of the Cr–Cr pairs at 2.70 Å and in none at 3.75 Å. The spins form alternating (010) layers, 1.9 Å apart.", "This is the lowest state found from 25 collinear starts. The list's distances and energies, per Cr, are from rougher runs with fewer k-points, on one structure close to the final one. With the two compared states relaxed and with the full k-points, this state lies 237 meV per Cr below parallel spins. The list leaves out further states, from +10.8 up."]}}